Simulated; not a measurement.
{"formula": "La2Ir4GaAs3", "space_group": "P-4m2", "property": "Mössbauer parameters", "of": {"nucleus": "193Ir"}, "method": {"name": "r²SCAN", "program": "dft", "known_error": "These runs use's own PAW data, which differ from the ground state's."}, "notes": ["Spin–orbit coupling is left out, which can move the gradients at and beside Ir. In our tests it moved some heavy elements' by next to nothing, and Bi's in Bi₂Se₃ by over half.", "The line was fitted to shifts from −2.26 to +0.26 mm/s, so one outside that range may be further off."], "structure": {"cell": {"a": 4.245, "c": 10.308}, "sites": [["La", "2g", 0, 0.5, 0.2546], ["Ir", "1a", 0, 0, 0], ["Ir", "1b", 0.5, 0.5, 0], ["Ir", "2g", 0, 0.5, 0.628], ["Ga", "1c", 0.5, 0.5, 0.5], ["As", "1d", 0, 0, 0.5], ["As", "2g", 0, 0.5, 0.864]], "relaxed_in": "r²SCAN", "starting_structure": "a calculated one from the Alexandria database"}, "values": {"sites": {"Ir1": {"isomer_shift_mm_per_s": -1.17, "quadrupole_splitting_mm_per_s": -2.25, "Vzz_1e21_V_per_m2": -14.6, "asymmetry": 0, "Vzz_axis": "along c"}, "Ir2": {"isomer_shift_mm_per_s": -1.17, "quadrupole_splitting_mm_per_s": -1.85, "Vzz_1e21_V_per_m2": -12.0, "asymmetry": 0, "Vzz_axis": "along c"}, "Ir3": {"isomer_shift_mm_per_s": 0.33, "quadrupole_splitting_mm_per_s": 1.69, "Vzz_1e21_V_per_m2": 10.9, "asymmetry": 0.2, "Vzz_axis": "at right angles to c"}}, "mean_isomer_shift_mm_per_s": -0.42}, "ground_state": {"method": "r²SCAN", "program": "dft", "energy_above_hull_meV_per_atom": 30, "magnetic_order": "none"}, "notes_on_the_results": {"notes": ["The parameters are for atoms at rest. Velocities are for the γ ray of 73 keV. The splitting has the sign of eQVzz, for the ground level's tabulated quadrupole moment Q of +751 mb (Stone, IAEA, INDC(NDS)-0833, 2021). A site's number counts its element's sites in the structure's order.", "By Löwdin's projections in the DFT code, Ir1's d orbitals hold 8.08 electrons, and dxy + dx²−y² − (dxz + dyz)/2 − dz² is −0.20, with z along the axis of Vzz; Ir2's d orbitals hold 8.07 electrons, and dxy + dx²−y² − (dxz + dyz)/2 − dz² is −0.17, with z along the axis of Vzz; Ir3's d orbitals hold 8.14 electrons, and dxy + dx²−y² − (dxz + dyz)/2 − dz² is −0.01, with z along the axis of Vzz. These counts move charge from anions to cations, so they compare only between sites with like neighbours, and to about 0.03 electron. A positive imbalance makes Vzz more positive, but uneven p orbitals, which aren't counted, often outweigh it.", "The isomer shift is against Ir metal, from the density at the nucleus by a straight line that is fitted to the measured shifts of 7 sites. So few sites make the known error itself unsure, and five of them are complex ions, which we calculated in salts of our own choice."]}, "run_times": {"this_property": ["r²SCAN single point with electric field gradients (10 atoms, 2,250 k-points): 5.3 min on 4 vCPUs (Intel Xeon).", "r²SCAN single point with electric field gradients on a coarser k-mesh as a check (10 atoms, 968 k-points): 45 s on 4 vCPUs (Intel Xeon).", "r²SCAN single point (10 atoms, 486 k-points): 51 s on 4 vCPUs (AMD EPYC).", "Together these used 28 vCPU-minutes."]}}